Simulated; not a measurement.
{"material": "Pd(001) on Ga₂O₃(01−12) (corundum structure)", "family": "metal films on oxides and halides", "design": {"metal": "Pd(001)", "substrate": "alpha-Ga2O3(01-12)"}, "interface": "Pd(001) on Ga₂O₃(01−12) (corundum structure)", "metal_structure": "fcc", "model": "A clean film on a clean face, at 0 K. It is strained to a common cell with at least six of its atoms to a layer, and never to a smaller one or a multiple of that, even where the two lattices match, so it usually meets the face at many different sites. The work of adhesion is the work to part them, or twice the metal's surface energy if that is less. The contact angle follows from it by the Young–Dupré equation.", "method": "r²SCAN+rVV10 with PAW at 450 eV, in the DFT code. The learned potential PET-MAD searched for the face's reconstruction and the film's placing, and DFT relaxed the lowest that it found, with the ceramic's lower half held and the film's outer layers rigid. There is no dipole correction. Each material's crystal and surface energy, and an insulator's band edges, were calculated once beforehand, and aren't among this design's timed runs.", "check_against_measurements": {"summary": "The work of adhesion was compared with published wetting, mostly read at second hand (Harding 1970, Ogino 1973, Li 1992, Gladkikh 2015, and others). Nearly all is of liquid drops, whose works were divided by 0.78, the median ratio of the liquids' measured tensions to the calculated surface energies. On 46 pairs, changes were 0.73 J/m² off, against 0.84 for predicting none, but changes of substrate alone were no better than predicting none, and Fe, Co and Ni on silica came out about 1 J/m² too low. So the least change is supported only for a change of metal. A single contact angle, fitted to all pairs, does better, at 0.60. Pairs that reacted in the laboratory were left out, though some are allowed here, such as Ti on MgO. The angle was not scored, and the height and the barrier are unchecked. Three pairs that were found later, on Y₂O₃ and BaTiO₃, were missed by 0.4 to 0.6 J/m², and leave those figures nearly as they are. Only 16 of the listed crystals were compared, so the rest are unchecked, as are films of Sb, Bi and compounds.", "properties": {"work of adhesion": {"bar": "missed, with an error in a change of 0.73 J/m² where at most 0.45 was allowed, and 73% of signs right where 80% were needed", "least_change_taken_as_resolved": "0.8 J/m²"}}, "failed": {"a work of adhesion's change between two substrates": "an error in a change of 0.68 J/m², against a bar of 0.45 and 0.60 for predicting no change"}}, "work_of_adhesion_J_per_m2": 1.72, "work_to_part_J_per_m2": 1.72, "work_to_part_before_sides_relax_J_per_m2": 2.12, "work_to_part_by_PET_MAD_J_per_m2": 1.3, "given_back_as_sides_relax_J_per_m2": {"film": 0.05, "ceramic": 0.36}, "contact_angle_degrees": 100, "metal_surface_energy_J_per_m2": 2.1, "ceramic_surface_energy_mean_of_both_faces_J_per_m2": 1.77, "first_layer_above_highest_ceramic_atom_angstrom": 1.94, "first_layer_to_nearest_ceramic_atom": {"Pd–O": {"least_angstrom": 2.09, "mean_angstrom": 2.47, "film_atoms": 14, "film_atoms_near_the_least": 9, "near_means_within_angstrom": 0.35}, "Pd–Ga": {"least_angstrom": 2.49, "mean_angstrom": 2.72, "film_atoms": 14, "film_atoms_near_the_least": 10, "near_means_within_angstrom": 0.35}}, "in_the_top_angstrom_of_a_cell_of_the_bare_face": "4 O and 2 Ga", "area_angstrom2": 105.7, "film_principal_strains": [0.033, -0.035], "angle_as_laid_between_film_shortest_in_plane_bond_and_face_shortest_repeat_degrees": 0.0, "k_mesh": [5, 2, 1], "electron_barrier_with_HSE06_edges_eV": 1.81, "ceramic_HSE06_gap_on_its_mesh_eV": 4.76, "barrier_range_over_the_middle_atoms_eV": 0.24, "barrier_definition": "The bulk's HSE06 conduction edge, lined up on the electrostatic potential at the slab's middle atoms, less the slab's r²SCAN+rVV10 Fermi level. The range is the span of those atoms' line-ups. That span is between single sites of a thin, relaxed slab, and isn't the mean's error. In 173 test designs the innermost atoms alone moved the mean by at most about 0.25 eV.", "bulk_HSE06_and_r2SCAN_edges_seconds_on_16_CPUs": 32, "structure_relaxed_by_PET_MAD": {"cell_angstrom": [[0.0, 5.311, 0.0], [-19.898, 0.0, 0.0], [0.0, 0.0, 28.338]], "elements": ["O", "O", "O", "O", "O", "O", "O", "O", "Ga", "Ga", "Ga", "Ga", "Ga", "Ga", "Ga", "Ga", "O", "O", "O", "O", "O", "O", "O", "O", "Ga", "Ga", "Ga", "Ga", "Ga", "Ga", "Ga", "Ga", "O", "O", "O", "O", "O", "O", "O", "O", "O", "O", "O", "O", "O", "O", "O", "O", "Ga", "Ga", "Ga", "Ga", "Ga", "Ga", "Ga", "Ga", "O", "O", "O", "O", "O", "O", "O", "O", "Ga", "Ga", "Ga", "Ga", "Ga", "Ga", "Ga", "Ga", "O", "O", "O", "O", "O", "O", "O", "O", "O", "O", "O", "O", "O", "O", "O", "O", "Ga", "Ga", "Ga", "Ga", "Ga", "Ga", "Ga", "Ga", "O", "O", "O", "O", "O", "O", "O", "O", "Ga", "Ga", "Ga", "Ga", "Ga", "Ga", "Ga", "Ga", "O", "O", "O", "O", "O", "O", "O", "O", "Pd", "Pd", "Pd", "Pd", "Pd", "Pd", "Pd", "Pd", "Pd", "Pd", "Pd", "Pd", "Pd", "Pd", "Pd", "Pd", "Pd", "Pd", "Pd", "Pd", "Pd", "Pd", "Pd", "Pd", "Pd", "Pd", "Pd", "Pd", "Pd", "Pd", "Pd", "Pd", "Pd", "Pd", "Pd", "Pd", "Pd", "Pd", "Pd", "Pd", "Pd", "Pd", "Pd", "Pd", "Pd", "Pd", "Pd", "Pd", "Pd", "Pd", "Pd", "Pd", "Pd", "Pd", "Pd", "Pd"], "positions_angstrom": [[-13.178, 4.218, 5.5], [-8.204, 4.218, 5.5], [-3.229, 4.218, 5.5], [-18.153, 4.218, 5.5], [-14.185, 1.563, 5.5], [-9.21, 1.563, 5.5], [-4.236, 1.563, 5.5], [-19.159, 1.563, 5.5], [-12.602, 0.678, 5.912], [-7.628, 0.678, 5.912], [-2.653, 0.678, 5.912], [-17.577, 0.678, 5.912], [-14.761, 3.334, 5.912], [-9.786, 3.334, 5.912], [-4.812, 3.334, 5.912], [-19.735, 3.334, 5.912], [-10.914, 4.802, 6.48], [-5.939, 4.802, 6.48], [-0.965, 4.802, 6.48], [-15.888, 4.802, 6.48], [-11.475, 2.147, 6.481], [-6.5, 2.147, 6.481], [-1.526, 2.147, 6.481], [-16.449, 2.147, 6.481], [-12.4, 3.638, 7.292], [-7.426, 3.638, 7.292], [-2.451, 3.638, 7.292], [-17.375, 3.638, 7.292], [-14.962, 0.983, 7.292], [-9.988, 0.983, 7.292], [-5.014, 0.983, 7.292], [-0.039, 0.983, 7.292], [-13.213, 0.244, 7.727], [-8.238, 0.244, 7.727], [-3.264, 0.244, 7.727], [-18.187, 0.244, 7.727], [-14.15, 2.899, 7.727], [-9.175, 2.899, 7.727], [-4.201, 2.899, 7.727], [-19.124, 2.899, 7.727], [-10.716, 1.14, 9.079], [-5.742, 1.14, 9.079], [-0.768, 1.14, 9.079], [-15.691, 1.14, 9.079], [-11.67, 3.795, 9.079], [-6.696, 3.795, 9.079], [-1.721, 3.795, 9.079], [-16.645, 3.795, 9.079], [-14.921, 3.031, 9.455], [-9.947, 3.031, 9.455], [-4.972, 3.031, 9.455], [-19.896, 3.031, 9.455], [-12.44, 0.375, 9.455], [-7.466, 0.375, 9.455], [-2.491, 0.375, 9.455], [-17.415, 0.375, 9.455], [-13.413, 1.841, 10.206], [-8.438, 1.841, 10.206], [-3.464, 1.841, 10.206], [-18.387, 1.841, 10.206], [-13.947, 4.496, 10.206], [-8.972, 4.496, 10.206], [-3.998, 4.496, 10.206], [-18.921, 4.496, 10.206], [-14.92, 0.652, 10.953], [-9.949, 0.653, 10.951], [-4.979, 0.654, 10.957], [-19.899, 0.651, 10.956], [-12.434, 3.309, 10.957], [-7.464, 3.307, 10.951], [-2.494, 3.307, 10.953], [-17.411, 3.306, 10.956], [-10.709, 2.545, 11.32], [-5.735, 2.543, 11.317], [-0.764, 2.539, 11.327], [-15.681, 2.538, 11.326], [-11.676, 5.199, 11.316], [-6.702, 5.199, 11.319], [-1.73, 5.193, 11.326], [-16.648, 5.195, 11.326], [-13.174, 3.462, 12.743], [-8.198, 3.45, 12.727], [-3.251, 3.44, 12.736], [-18.155, 3.436, 12.738], [-14.162, 0.786, 12.734], [-9.216, 0.795, 12.726], [-4.239, 0.804, 12.743], [-19.156, 0.78, 12.738], [-12.422, 0.037, 13.076], [-7.49, 0.04, 13.065], [-2.507, 0.054, 13.07], [-17.409, 0.042, 13.079], [-14.906, 2.71, 13.07], [-9.927, 2.696, 13.069], [-4.993, 2.69, 13.078], [-0.006, 2.698, 13.08], [-10.921, 4.146, 13.876], [-5.961, 4.15, 13.882], [-0.994, 4.145, 13.893], [-15.884, 4.146, 13.89], [-11.453, 1.496, 13.884], [-6.495, 1.489, 13.874], [-1.529, 1.49, 13.891], [-16.419, 1.489, 13.892], [-12.434, 3.014, 14.638], [-7.461, 3.006, 14.633], [-2.537, 3.002, 14.567], [-17.443, 2.995, 14.597], [-14.879, 0.346, 14.567], [-9.953, 0.352, 14.636], [-4.981, 0.356, 14.634], [-19.868, 0.339, 14.596], [-13.14, 4.824, 15.014], [-8.245, 4.794, 14.906], [-3.274, 4.818, 14.894], [-18.134, 4.831, 14.919], [-14.137, 2.159, 14.891], [-9.172, 2.139, 14.91], [-4.279, 2.169, 15.012], [-19.174, 2.173, 14.915], [-28.565, 5.012, 16.976], [-25.698, 5.134, 16.982], [-22.837, 5.048, 16.943], [-20.108, 5.12, 17.024], [-17.235, 5.128, 16.867], [-14.444, 5.038, 16.969], [-31.352, 5.144, 16.806], [-28.579, 7.667, 16.974], [-25.791, 7.803, 16.794], [-22.808, 7.694, 16.974], [-20.021, 7.789, 16.874], [-17.152, 7.77, 17.02], [-14.421, 7.704, 16.947], [-31.465, 7.786, 16.974], [-30.015, 6.335, 18.909], [-27.154, 6.357, 18.935], [-24.322, 6.383, 18.924], [-21.494, 6.337, 18.951], [-18.636, 6.397, 18.936], [-15.806, 6.314, 18.919], [-12.94, 6.369, 18.915], [-30.002, 3.703, 18.933], [-27.136, 3.674, 18.907], [-24.315, 3.715, 18.915], [-21.45, 3.66, 18.92], [-18.618, 3.741, 18.936], [-15.764, 3.681, 18.949], [-12.934, 3.725, 18.924], [-28.577, 5.017, 20.892], [-25.735, 5.017, 20.892], [-22.892, 5.017, 20.892], [-20.05, 5.017, 20.892], [-17.207, 5.017, 20.892], [-14.364, 5.017, 20.892], [-31.42, 5.017, 20.892], [-28.577, 7.672, 20.892], [-25.735, 7.672, 20.892], [-22.892, 7.672, 20.892], [-20.05, 7.672, 20.892], [-17.207, 7.672, 20.892], [-14.364, 7.672, 20.892], [-31.42, 7.672, 20.892], [-29.998, 6.345, 22.838], [-27.156, 6.345, 22.838], [-24.313, 6.345, 22.838], [-21.471, 6.345, 22.838], [-18.628, 6.345, 22.838], [-15.786, 6.345, 22.838], [-12.943, 6.345, 22.838], [-29.998, 3.689, 22.838], [-27.156, 3.689, 22.838], [-24.313, 3.689, 22.838], [-21.471, 3.689, 22.838], [-18.628, 3.689, 22.838], [-15.786, 3.689, 22.838], [-12.943, 3.689, 22.838]]}, "structure_relaxed_by_DFT": {"cell_angstrom": [[0.0, 5.311, 0.0], [-19.898, 0.0, 0.0], [0.0, 0.0, 28.338]], "elements": ["O", "O", "O", "O", "O", "O", "O", "O", "Ga", "Ga", "Ga", "Ga", "Ga", "Ga", "Ga", "Ga", "O", "O", "O", "O", "O", "O", "O", "O", "Ga", "Ga", "Ga", "Ga", "Ga", "Ga", "Ga", "Ga", "O", "O", "O", "O", "O", "O", "O", "O", "O", "O", "O", "O", "O", "O", "O", "O", "Ga", "Ga", "Ga", "Ga", "Ga", "Ga", "Ga", "Ga", "O", "O", "O", "O", "O", "O", "O", "O", "Ga", "Ga", "Ga", "Ga", "Ga", "Ga", "Ga", "Ga", "O", "O", "O", "O", "O", "O", "O", "O", "O", "O", "O", "O", "O", "O", "O", "O", "Ga", "Ga", "Ga", "Ga", "Ga", "Ga", "Ga", "Ga", "O", "O", "O", "O", "O", "O", "O", "O", "Ga", "Ga", "Ga", "Ga", "Ga", "Ga", "Ga", "Ga", "O", "O", "O", "O", "O", "O", "O", "O", "Pd", "Pd", "Pd", "Pd", "Pd", "Pd", "Pd", "Pd", "Pd", "Pd", "Pd", "Pd", "Pd", "Pd", "Pd", "Pd", "Pd", "Pd", "Pd", "Pd", "Pd", "Pd", "Pd", "Pd", "Pd", "Pd", "Pd", "Pd", "Pd", "Pd", "Pd", "Pd", "Pd", "Pd", "Pd", "Pd", "Pd", "Pd", "Pd", "Pd", "Pd", "Pd", "Pd", "Pd", "Pd", "Pd", "Pd", "Pd", "Pd", "Pd", "Pd", "Pd", "Pd", "Pd", "Pd", "Pd"], "positions_angstrom": [[-13.178, 4.218, 5.5], [-8.204, 4.218, 5.5], [-3.229, 4.218, 5.5], [-18.153, 4.218, 5.5], [-14.185, 1.563, 5.5], [-9.21, 1.563, 5.5], [-4.236, 1.563, 5.5], [-19.159, 1.563, 5.5], [-12.602, 0.678, 5.912], [-7.628, 0.678, 5.912], [-2.653, 0.678, 5.912], [-17.577, 0.678, 5.912], [-14.761, 3.334, 5.912], [-9.786, 3.334, 5.912], [-4.812, 3.334, 5.912], [-19.735, 3.334, 5.912], [-10.914, 4.802, 6.48], [-5.939, 4.802, 6.48], [-0.965, 4.802, 6.48], [-15.888, 4.802, 6.48], [-11.475, 2.147, 6.481], [-6.5, 2.147, 6.481], [-1.526, 2.147, 6.481], [-16.449, 2.147, 6.481], [-12.4, 3.638, 7.292], [-7.426, 3.638, 7.292], [-2.451, 3.638, 7.292], [-17.375, 3.638, 7.292], [-14.962, 0.983, 7.292], [-9.988, 0.983, 7.292], [-5.014, 0.983, 7.292], [-0.039, 0.983, 7.292], [-13.213, 0.244, 7.727], [-8.238, 0.244, 7.727], [-3.264, 0.244, 7.727], [-18.187, 0.244, 7.727], [-14.15, 2.899, 7.727], [-9.175, 2.899, 7.727], [-4.201, 2.899, 7.727], [-19.124, 2.899, 7.727], [-10.716, 1.14, 9.079], [-5.742, 1.14, 9.079], [-0.768, 1.14, 9.079], [-15.691, 1.14, 9.079], [-11.67, 3.795, 9.079], [-6.696, 3.795, 9.079], [-1.721, 3.795, 9.079], [-16.645, 3.795, 9.079], [-14.921, 3.031, 9.455], [-9.947, 3.031, 9.455], [-4.972, 3.031, 9.455], [-19.896, 3.031, 9.455], [-12.44, 0.375, 9.455], [-7.466, 0.375, 9.455], [-2.491, 0.375, 9.455], [-17.415, 0.375, 9.455], [-13.413, 1.841, 10.206], [-8.438, 1.841, 10.206], [-3.464, 1.841, 10.206], [-18.387, 1.841, 10.206], [-13.947, 4.496, 10.206], [-8.972, 4.496, 10.206], [-3.998, 4.496, 10.206], [-18.921, 4.496, 10.206], [-14.92, 0.649, 10.958], [-9.949, 0.648, 10.958], [-4.979, 0.65, 10.963], [-19.899, 0.649, 10.96], [-12.432, 3.305, 10.964], [-7.463, 3.304, 10.958], [-2.492, 3.305, 10.958], [-17.41, 3.304, 10.961], [-10.706, 2.544, 11.306], [-5.732, 2.544, 11.302], [-0.76, 2.543, 11.309], [-15.679, 2.541, 11.309], [-11.679, 5.2, 11.303], [-6.705, 5.199, 11.305], [-1.732, 5.197, 11.309], [-16.651, 5.199, 11.309], [-13.176, 3.459, 12.717], [-8.201, 3.442, 12.706], [-3.246, 3.437, 12.712], [-18.155, 3.44, 12.714], [-14.164, 0.782, 12.711], [-9.211, 0.788, 12.706], [-4.235, 0.802, 12.716], [-19.154, 0.784, 12.713], [-12.428, 0.03, 13.074], [-7.49, 0.031, 13.067], [-2.505, 0.058, 13.065], [-17.414, 0.046, 13.072], [-14.904, 2.714, 13.065], [-9.922, 2.686, 13.069], [-4.983, 2.685, 13.073], [0.002, 2.702, 13.072], [-10.92, 4.145, 13.846], [-5.957, 4.15, 13.854], [-0.989, 4.157, 13.86], [-15.889, 4.157, 13.856], [-11.454, 1.494, 13.856], [-6.491, 1.489, 13.843], [-1.521, 1.502, 13.857], [-16.421, 1.501, 13.859], [-12.424, 3.005, 14.634], [-7.449, 2.994, 14.629], [-2.524, 3.008, 14.554], [-17.436, 3.004, 14.596], [-14.89, 0.352, 14.554], [-9.96, 0.339, 14.633], [-4.986, 0.349, 14.631], [-19.872, 0.348, 14.593], [-13.15, 4.824, 14.962], [-8.238, 4.787, 14.87], [-3.274, 4.824, 14.845], [-18.146, 4.837, 14.879], [-14.136, 2.165, 14.843], [-9.172, 2.132, 14.875], [-4.263, 2.171, 14.958], [-19.16, 2.181, 14.876], [-28.614, 5.032, 16.934], [-25.731, 5.135, 16.946], [-22.833, 5.087, 16.897], [-20.104, 5.071, 17.001], [-17.194, 5.083, 16.826], [-14.431, 5.073, 16.936], [-31.389, 5.143, 16.748], [-28.547, 7.688, 16.934], [-25.771, 7.801, 16.737], [-22.832, 7.734, 16.942], [-20.071, 7.734, 16.834], [-17.159, 7.73, 16.999], [-14.426, 7.738, 16.9], [-31.436, 7.789, 16.938], [-30.016, 6.366, 18.856], [-27.162, 6.393, 18.883], [-24.324, 6.4, 18.86], [-21.486, 6.379, 18.89], [-18.628, 6.381, 18.875], [-15.786, 6.357, 18.881], [-12.936, 6.39, 18.861], [-29.999, 3.736, 18.883], [-27.144, 3.71, 18.855], [-24.326, 3.735, 18.86], [-21.474, 3.702, 18.884], [-18.631, 3.726, 18.875], [-15.775, 3.725, 18.889], [-12.938, 3.743, 18.86], [-28.579, 5.042, 20.813], [-25.736, 5.042, 20.813], [-22.894, 5.042, 20.813], [-20.051, 5.042, 20.813], [-17.208, 5.042, 20.813], [-14.366, 5.042, 20.813], [-31.421, 5.042, 20.813], [-28.579, 7.697, 20.813], [-25.736, 7.697, 20.813], [-22.894, 7.697, 20.813], [-20.051, 7.697, 20.813], [-17.208, 7.697, 20.813], [-14.366, 7.697, 20.813], [-31.421, 7.697, 20.813], [-30.0, 6.369, 22.759], [-27.158, 6.369, 22.759], [-24.315, 6.369, 22.759], [-21.472, 6.369, 22.759], [-18.63, 6.369, 22.759], [-15.787, 6.369, 22.759], [-12.945, 6.369, 22.759], [-30.0, 3.714, 22.759], [-27.158, 3.714, 22.759], [-24.315, 3.714, 22.759], [-21.472, 3.714, 22.759], [-18.63, 3.714, 22.759], [-15.787, 3.714, 22.759], [-12.945, 3.714, 22.759]]}, "run_times": ["search of a film's placings with PET-MAD (176 atoms): 69 s on 16 vCPUs (Intel Xeon).", "r²SCAN+rVV10 relaxation of a slab, 5 runs (56 to 176 atoms): 68 to 911 s each on 16 vCPUs (AMD EPYC, Intel Xeon).", "r²SCAN+rVV10 levels of a slab (176 atoms): 247 s on 16 vCPUs (AMD EPYC)."]}